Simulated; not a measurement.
{"formula": "LaPd3Si", "space_group": "Imma", "property": "electric field gradients and quadrupole couplings", "method": {"name": "r²SCAN", "program": "our DFT code", "known_error": "In our tests on 74 crystals, 83 quadrupole couplings of various elements lay typically 10% from the measured ones, and within 25% four times in five, though small ones can be far off."}, "notes": ["The gradients are for atoms at rest. Vzz is the tensor's principal value of largest size. A coupling is the size of eQVzz/h, for the isotope's tabulated quadrupole moment Q (Stone, IAEA, INDC(NDS)-0833, 2021). A site's number counts its element's sites in the structure's order."], "caution": "Some of these results are doubtful; see the notes after them.", "structure": {"cell": {"a": 5.549, "b": 8.866, "c": 7.973}, "sites": [["La", "4e", 0, 0.25, 0.4655], ["Pd", "4e", 0, 0.25, 0.8755], ["Pd", "8g", 0.25, 0.5052, 0.25], ["Si", "4a", 0, 0, 0]], "relaxed_in": "r²SCAN", "starting_structure": "a calculated one from the Alexandria database"}, "values": {"sites": {"La": {"Vzz_1e21_V_per_m2": 5.4, "asymmetry": 0.16, "Vzz_axis": "along c (towards a neighbouring Pd)", "isotope": "139La", "quadrupole_coupling_size_MHz": 26.9, "highest_NQR_line_MHz": 5.75}, "Pd1": {"Vzz_1e21_V_per_m2": -11.7, "asymmetry": 0.08, "isotope": "105Pd", "quadrupole_coupling_size_MHz": 187, "highest_NQR_line_MHz": 55.9}, "Pd2": {"Vzz_1e21_V_per_m2": -10.5, "asymmetry": 0.07, "isotope": "105Pd", "quadrupole_coupling_size_MHz": 167, "highest_NQR_line_MHz": 50.0}, "Si": {"Vzz_1e21_V_per_m2": -2.85, "asymmetry": 0.66}}}, "ground_state": {"method": "r²SCAN", "program": "our DFT code", "energy_above_hull_meV_per_atom": 83, "magnetic_order": "none"}, "notes_on_the_results": {"notes": ["The gradient at Pd1 and Pd2 is what is left of large parts that cancel. In our repeats of gradients over 0.3 × 10²¹ V/m² that passed our other checks, our DFT code's and VASP's sizes differed by over a quarter at 3 of 36 sites of Pd and 12 of 55 of Pt.", "At Pd1, Pd2 and Si, a coarser mesh of k-points may change the gradient by up to a quarter, or by 0.04 × 10²¹ V/m² where it is small.", "The remaining notes are on the crystal's structure and ground state.", "The crystal lies 83 meV per atom above another structure of this formula, one built by analogy with a form of LaPt₃Si, in space group P4mm."]}, "run_times": {"this_property": ["Our DFT code, r²SCAN single point with electric field gradients, 2 runs (10 atoms): 22 s (1,008 k-points) and 35 s (2,304 k-points) on 16 vCPUs (Intel Xeon)."]}}